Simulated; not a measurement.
{"formula": "Sc5CoIr4", "space_group": "P4/mmm", "property": "magnetocrystalline anisotropy and orbital moments", "method": {"name": "r²SCAN with spin–orbit coupling, in the projected form, by second variation, summed by tetrahedra", "program": "dft", "known_error": "On 20 ferromagnetic metals in our tests, given their measured structures and orders, it had the measured easy direction for 16 and the anisotropy constant within a factor of two for 10, but another order can reverse its sign. r²SCAN has no unique form for spins that can tilt. On 60 random magnets with small cells, in the DFT code but with smearing, older PAW data and coarser k-meshes, the spin–orbit part in its multicollinear form, which we trust less, differed from the projected form's by a median of 21%, and had the other sign for 6. In the projected form, second variation came within 10% of self-consistent runs for 56 of the 58 of those that had both."}, "notes": ["With so heavy an element, second variation can be a third off a self-consistent result.", "The anisotropy is for 0 K, and includes the dipolar energy. We haven't tested the orbital moments against measurements.", "An element's sites are numbered as they come in the structure.", "The remaining notes are on the crystal's structure and ground state.", "r²SCAN puts the magnetic metals Cr, Fe and Co too low in energy beside many of their compounds, so one that has been made can seem unstable, most of all where that element is among its competing phases.", "r²SCAN can give a metal moments that are too large, or that the real one lacks, and can choose the wrong order."], "values": {"anisotropy_constant_MJ_per_m3": 0.021, "anisotropy_energy_meV_per_magnetic_atom": 0.021, "easy_axis": "c", "direction_is_clear_of_the_k_point_error": false, "orbital_moments_μB": {"spins along c": {"Sc3": -0.007, "Co": 0.043, "Ir1": 0.003, "Ir2": -0.004}, "spins along [110]": {"Sc3": -0.01, "Co": 0.042, "Ir1": 0.013, "Ir2": 0.01}}}, "structure": {"cell": {"a": 3.183, "c": 16.175}, "sites": [["Sc", "1a", 0, 0, 0], ["Sc", "2g", 0, 0, 0.2019], ["Sc", "2g", 0, 0, 0.4034], ["Co", "1d", 0.5, 0.5, 0.5], ["Ir", "2h", 0.5, 0.5, 0.1008], ["Ir", "2h", 0.5, 0.5, 0.3027]], "relaxed_in": "r²SCAN", "starting_structure": "a calculated one from the Alexandria database"}, "ground_state": {"method": "r²SCAN", "program": "dft", "energy_above_hull_meV_per_atom": 15, "magnetic_order": "ferromagnetic"}, "notes_on_the_results": {"notes": ["Spin–orbit coupling is added to the collinear state by second variation. In r²SCAN the spin moments within atomic spheres are Sc3 −0.19, Co 1.34, Ir1 0.07, Ir2 0.04 μB.", "The easy axis comes out as c. Spins at right angles to it, along [110], cost 0.021 meV per magnetic atom more, so K = 0.021 MJ/m³, to within about 0.085 from the k-points and how they are summed. K is too near its error, so which direction is easier isn't settled.", "In meV per magnetic atom, the energy along [110] less that along c is made of +0.058 from spin–orbit coupling in second variation with smearing, −0.033 from removing the smearing and −0.004 from the dipolar fields between the atoms (without a sample's shape). Half the change in each element's spin–orbit energy is Sc +0.011, Co −0.029, Ir +0.040. That splits what two elements cause together equally between them, and would add up to the first part if second order were exact. Here the shares add up to +0.022, which is far from it, so they are at best a rough guide to which element causes the anisotropy.", "Orbital moments are means over a site's atoms, projected on orthogonalised (Löwdin) atomic orbitals, in second variation, and positive where parallel to the atom's spin.", "The dipolar part is summed over the spin density of the run without spin–orbit coupling. It leaves out each atom's field on itself, taking an atom to be all the points that lie nearest to it. With touching spheres as the atoms, it would be −0.002 meV per magnetic atom, in place of −0.004.", "In its projected form, r²SCAN sees the spin density only along the direction that is being tested, so a tilt of the spins away from that direction has no exchange field.", "By the DFT code's own check, second variation's spin–orbit part may be off even in sign, through terms of higher order in the coupling or too coarse a k-mesh.", "The finest k-mesh has 7,776 points. The directions' energies are summed on it by tetrahedra, which have no smearing but converge more slowly with the k-mesh. The density, the spin and orbital moments and the elements' shares have a Gaussian smearing of 0.1 eV. The PAW data and the cutoff, of 627 eV, are the defaults of the DFT code."]}, "run_times": {"this_property": ["r²SCAN single point (10 atoms, 288 k-points, spin-polarised): 32 s on 4 vCPUs (Intel Xeon).", "NumPy and SciPy, dipolar sum over the spin density: 7 s on 4 vCPUs (Intel Xeon).", "r²SCAN single point with force-theorem magnetic anisotropy, continued from the converged state, 2 runs (10 atoms, 288 k-points, spin-polarised): 5.5 min (2,304-point k-mesh for the non-self-consistent bands) and 15 min (7,776-point k-mesh for the non-self-consistent bands) on 4 vCPUs (Intel Xeon).", "Together these used 83 vCPU-minutes."]}}